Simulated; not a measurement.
{"formula": "Rb2Cu3ZnF12", "space_group": "R-3m", "property": "magnetic ground state among collinear orders", "method": {"name": "r²SCAN", "program": "dft", "known_error": "On oxides and halides that come out as metals without a U in our tests, it told rightly whether a magnet has a net moment or is an antiferromagnet in 25 of 44, and gave moments to 32 of 38 that have no magnetic order. Its competing phases and elements may have used any of our builds. Put on one zero, their energies agreed within 0.13 meV per atom in nine of ten, but about one magnetic run in fifty ended in another state."}, "notes": ["The moments are spins alone, and a site's is that within a sphere whose radius is about 0.4 of its atom's shortest bond.", "A label such as F1 counts that element's sites, in the structure's order.", "The polarisation is averaged over about 0.1 eV.", "Without a U, r²SCAN can turn an insulating oxide or halide with moments into a metal.", "r²SCAN can give a metal moments that are too large, or that the real one lacks, and can choose the wrong order."], "caution": "Some of these results are doubtful; see the notes after them.", "values": {"magnetic_order": "ferrimagnetic", "kind_of_order_is_decided_in_this_method": false, "net_moment_μB_per_formula_unit": 1.56, "magnetisation_T": 0.07, "site_moments_μB": {"Cu": [1.05, -1.05], "F1": [0.14, 0.01], "F2": [0.1, -0.09]}, "spin_polarisation_at_fermi_level_percent": 52, "list_of_orders": [{"order": "the ground state's order (spins opposed in 2/3 of the Cu–Cu pairs at 3.60 Å, 2/3 at 6.15 Å and 2/3 at 6.24 Å)", "energy_meV_per_magnetic_atom": -10.8}, {"order": "spins opposed in 2/3 of the Cu–Cu pairs at 3.60 Å, 1/3 at 6.15 Å and 2/3 at 6.24 Å", "energy_meV_per_magnetic_atom": -10.7}, {"order": "spins opposed in 2/3 of the Cu–Cu pairs at 3.60 Å, 2/3 at 6.15 Å and 1/3 at 6.24 Å", "energy_meV_per_magnetic_atom": -5.9}, {"order": "spins opposed in 2/3 of the Cu–Cu pairs at 3.60 Å, 1/3 at 6.15 Å and 1/3 at 6.24 Å", "energy_meV_per_magnetic_atom": -4.9}, {"order": "parallel spins", "energy_meV_per_magnetic_atom": 0}]}, "structure": {"cell": {"a": 7.217, "c": 17.346}, "sites": [["Rb", "6c", 0, 0, 0.3752], ["Cu", "9d", 0.5, 0, 0.5], ["Zn", "3a", 0, 0, 0], ["F", "18h", 0.1298, 0.8702, 0.1863], ["F", "18h", 0.1369, 0.8631, 0.9395]], "relaxed_in": "r²SCAN", "starting_structure": "a calculated one from the Alexandria database"}, "ground_state": {"method": "r²SCAN", "program": "dft", "energy_above_hull_meV_per_atom": 0}, "notes_on_the_results": {"notes": ["By their coarse meshes of k-points, the list's energies can be several meV off.", "The magnetic order is undecided, since the lowest states are too close to rank with confidence. One of them has opposed spins and no net moment, and the values are for another. Spins are opposed in 2/3 of the Cu–Cu pairs at 3.61 Å.", "This is the lowest state found from eight collinear starts. The list's distances and energies, per Cu, are from rougher runs with fewer k-points, on the structure relaxed from parallel spins. With the two compared states relaxed and with the full k-points, this state lies 18.8 meV per Cu below parallel spins. The list leaves out further states, from −4.2 up.", "In its magnetic order, a distortion strains the crystal by up to 1.0% and shifts atoms by up to 0.02 Å, which is averaged out in the structure that is given. Before that averaging, 2/3 of Cu has 6 F (2 at 1.88, 2 at 1.90 and 2 at 1.95 Å) and 1/3 has 6 F (2 at 1.87 and 4 at 1.93 Å).", "The ground state's Fermi level lies about 0.4 eV above a gap of about 0.4 eV, with 1 electron between them for every 18 atoms. It isn't a half-metal: the majority spin has a gap of 0.76 eV, but the Fermi level lies 0.07 eV above it."]}}